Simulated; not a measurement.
{"formula": "CsSc(SeO3)2", "space_group": "Pnma", "property": "the band gap in LAK, TASK, mTASK or HLE17, semilocal stand-ins for a hybrid", "method": {"name": "a meta-GGA made for gaps, starting from the crystal as relaxed in r²SCAN", "program": "VASP 6.6.1", "settings": {"functional": "mTASK"}, "run_in": "mTASK", "in_general": "Each meta-GGA is self-consistent on the ground state's structure and magnetic order, without spin–orbit coupling. Against measured gaps, our mean signed errors for s–p semiconductors and for insulators over 4.5 eV were: TASK +0.1 and −0.5 eV, mTASK +0.4 and +0.5, LAK −0.2 and −2.4, HLE17 −0.3 and −1.7, and r²SCAN −0.6 and −2.5. All were low for oxides with empty d shells, and TASK averaged −0.7 in oxides and fluorides. VASP gives the levels, and our own scripts find the band edges. Any check in GPAW calls Libxc through a wrapper of our own for LAK and HLE17, and makes some of its PAW files afresh."}, "values": {"band_gap_in_mTASK_in_eV": 5.74, "excess_of_the_least_direct_gap_over_the_band_gap_in_mTASK_in_eV": 0.02}, "structure": {"cell": {"a": 17.629, "b": 5.629, "c": 7.015}, "sites": [["Cs", "4c", 0.1064, 0.25, 0.1299], ["Sc", "4c", 0.3705, 0.25, 0.1465], ["Se", "4c", 0.0314, 0.25, 0.6091], ["Se", "4c", 0.2505, 0.25, 0.5844], ["O", "4c", 0.315, 0.25, 0.405], ["O", "4c", 0.4348, 0.25, 0.8848], ["O", "8d", 0.0524, 0.0139, 0.7518], ["O", "8d", 0.1953, 0.0164, 0.5209]], "relaxed_in": "r²SCAN", "starting_structure": "a measured one from the Crystallography Open Database"}, "notes_on_the_results": {"notes": ["Band gap in mTASK, by VASP, on the structure that r²SCAN gave: 5.74 eV, indirect, from a point near k = (0, 0.22, 0.27) to Γ. The least direct gap is 5.76 eV, at Γ. Here k is in the reciprocal axes of the conventional cell.", "Band gap in r²SCAN itself, by our DFT code in the ground state: 4.76 eV, indirect, from a point near k = (0, 0.25, 0.27) to the zone-boundary point k = (0, 0.5, 0.5)."]}, "run_times": {"this_calculation": ["VASP, mTASK ground state and band-edge search (40 atoms, 16 k-points): 35 min on 16 vCPUs (AMD EPYC)."]}}